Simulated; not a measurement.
{"formula": "Ca2Pd5Cu5", "space_group": "Pmmm", "property": "plasma frequency and Fermi velocity", "method": {"name": "r²SCAN", "program": "The DFT code and BoltzTraP2 26.3.1", "known_error": "In our tests on 28 metals, its plasma frequencies missed the measured ones by 13% in the median and were mostly too high, most of all in the magnets Fe and FeSn, at 1.7 and 2.6 times the measured."}, "notes": ["BoltzTraP2 interpolated the bands from 1232 irreducible k-points. The sums over the Fermi surface are at 300 K, without spin–orbit coupling. The plasma frequency is Drude's, unscreened. All electrons are taken to have one mean free path λ, which isn't calculated. Correlations that make electrons heavier are left out."], "values": {"plasma_frequency_eV": 4.78, "rms_fermi_velocity_1e5_m_per_s": 6.86, "resistivity_times_mean_free_path_1e-16_ohm_m2": 15.4, "lowest_plasma_frequency_eV": 4.54, "highest_plasma_frequency_eV": 5.03, "resistivity_times_mean_free_path_along_best_axis_1e-16_ohm_m2": 14.2, "resistivity_times_mean_free_path_along_worst_axis_1e-16_ohm_m2": 16.7}, "structure": {"cell": {"a": 4.298, "b": 5.041, "c": 8.968}, "sites": [["Ca", "1a", 0, 0, 0], ["Ca", "1g", 0, 0.5, 0.5], ["Pd", "1d", 0.5, 0, 0.5], ["Pd", "2q", 0, 0, 0.3207], ["Pd", "2r", 0, 0.5, 0.1641], ["Cu", "1f", 0.5, 0.5, 0], ["Cu", "4v", 0.5, 0.251, 0.2443]], "relaxed_in": "r²SCAN", "starting_structure": "a calculated one from the Alexandria database"}, "ground_state": {"method": "r²SCAN", "program": "dft", "energy_above_hull_meV_per_atom": 16, "magnetic_order": "none"}, "notes_on_the_results": {"notes": ["The plasma frequency is 5.03 eV along a, 4.77 along b and 4.54 along c, with a root mean square of 4.78. On their own k-mesh, these sums have 0.30 states per eV and atom at the Fermi level.", "The resistivity times λ is 14.2 × 10⁻¹⁶ Ω m² along a, 15.5 along b and 16.7 along c, with a harmonic mean of 15.4."]}, "run_times": {"this_property": ["r²SCAN single point with band energies, 8 runs (12 atoms, 252 k-points): from 13 s (bands at 80 k-points) to 37 s (bands at 320 k-points) on 16 vCPUs (AMD EPYC), summing to 3.4 min.", "BoltzTraP2, band interpolation and Boltzmann transport, 4 runs (12 atoms): from 9 s (6 bands, 476 irreducible k-points) to 25 s (7 bands, 1,232 irreducible k-points) on 4 vCPUs (AMD EPYC), summing to 59 s.", "Together these used 58 vCPU-minutes."]}}